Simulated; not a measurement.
{"formula": "MgTa2O6", "space_group": "Pbcn", "property": "point defect", "of": {"defect": "Cl on O's site", "site": ["O", "8d", 0.0793, 0.1155, 0.5902]}, "method": {"name": "HSE06 supercell at one k-point, with the atoms held where r²SCAN left them after a search in PBEsol, and corrected for its size", "program": "VASP 6.6.1, with our DFT code for the band gap and the permittivities, and pydefect 0.10.1 for the correction"}, "notes": ["Only the nearest neighbours are listed, so longer bonds may be left out.", "The remaining notes are on the crystal's structure and ground state.", "In a wide-gap oxide of Ti, V, Nb, Ta, Mo or W, the gap in r²SCAN is typically 0 to 15% below the measured edge of absorption, by our tests."], "caution": "Some of these results are doubtful; see the notes after them.", "structure": {"cell": {"a": 14.19, "b": 5.713, "c": 5.038}, "sites": [["Mg", "4c", 0, 0.1606, 0.25], ["Ta", "8d", 0.1598, 0.3215, 0.7424], ["O", "8d", 0.0793, 0.1155, 0.5902], ["O", "8d", 0.0962, 0.3952, 0.0712], ["O", "8d", 0.2442, 0.3745, 0.4176]], "relaxed_in": "r²SCAN", "starting_structure": "a guess, made by putting other elements into another crystal's structure, and relaxing or resizing it with learned potentials"}, "values": {"host_band_gap_eV": 5.76, "stable_charges": [1, 0, -1], "further_charges_may_be_stable": true, "transition_levels": [{"charges": "+1/0", "above_valence_band_eV": 4.53, "below_conduction_band_eV": 1.23}, {"charges": "0/-1", "above_valence_band_eV": 4.61, "below_conduction_band_eV": 1.15}]}, "ground_state": {"method": "r²SCAN", "program": "our DFT code", "energy_above_hull_meV_per_atom": 0, "magnetic_order": "none"}, "notes_on_the_results": {"notes": ["Charges from +1 to −3 were calculated, in a supercell of 144 atoms whose images lie 11.4 Å apart. There, at one mean-value k-point, away from Γ, VASP relaxed 21 defect structures with PBEsol, and then, with r²SCAN, the best at each charge that the defect held. A relaxation stops, often at its first step in the second functional, once it is predicted to gain under 4 meV more in the first or 8 meV in the second, and that gain is counted. One that runs out of steps may have up to 50 meV left. The size correction (after Kumagai and Oba) uses a static permittivity of 12 to 24 by axis. Of three sites it is on the one that is lowest at a charge of +1, by 0.01 and 0.49 eV in PBEsol. Its other charges were started only there, and on another site its levels may differ.", "VASP then ran HSE06 on five of the defect's structures and on the perfect cell, with the atoms held. Those are the states that were stable in r²SCAN or might become so, and the hybrid hasn't tested any other charge. The valence-band top is the perfect cell's highest level, moved by r²SCAN's step from its k-point to the true top, and the gap of 5.8 eV is HSE06's by our DFT code. These values leave out spin–orbit coupling, which narrows the ground state's gap by 0.03 eV.", "The study in r²SCAN has these doubts. A charge more negative than −1 would be unusual for this defect, and isn't counted. Its last electrons may be trapped on the host's atoms beside it. By this method an electron also traps itself in the perfect crystal, by 0.62 eV, so no more than the rest of its depth binds it to the defect. Whether a charge more negative than −1 is stable isn't known, since that turns on an energy that this method can't give. The hybrid ran only on its structures, so a level beside a charge of −2 isn't settled here either.", "As the Fermi level rises through the gap, the defect's charge seems to go from +1 to 0, then −1, then −2. (+1/0) lies 4.53 eV above the valence-band top and 1.23 eV below the conduction-band bottom. (0/−1) lies 4.61 eV above the valence-band top and 1.15 eV below the conduction-band bottom. (−1/−2) isn't settled, and came out 5.31 eV above the valence-band top and 0.45 eV below the conduction-band bottom.", "Counting from the valence-band top, the study from r²SCAN's energies, in the same gap, has (+1/0) at 4.23 eV; (0/−1) unsettled at 4.95 eV; (−1/−2) at 5.23 eV. That study's energy at a charge of 0 isn't plain r²SCAN's, whose self-interaction tends to spread a carrier. The trapped electron's energy is taken from its orbital, as calculated in the same structure without that carrier. Not all of that study's levels are settled.", "At a charge of +1, it has 1 Ta at 2.31 Å, 2 Mg at 2.35 Å and 2 O at 2.80 Å, where O had 1 Ta at 1.81 Å, 2 Mg at 2.07 to 2.10 Å and 2 O at 2.76 to 2.84 Å. At a charge of 0, with one unpaired electron and 81% of the atoms' spin on two Ta, it has 2 Mg at 2.34 Å, 2 Ta at 2.34 to 3.10 Å and 2 O at 2.82 Å, where O had 2 Ta at 1.81 to 3.26 Å, 2 Mg at 2.07 to 2.10 Å and 2 O at 2.76 to 2.84 Å. At a charge of −1, it has 2 Mg at 2.33 Å and 1 Ta at 2.37 Å, where O had 1 Ta at 1.81 Å and 2 Mg at 2.07 to 2.10 Å. At a charge of −2, with one unpaired electron and 72% of the atoms' spin on two Ta, it has 2 Mg at 2.32 Å and 1 Ta at 2.39 Å, where O had 1 Ta at 1.81 Å and 2 Mg at 2.07 to 2.10 Å.", "With self-interaction taken out, the study in r²SCAN traps an electron 1.53 eV from the conduction-band bottom, at a charge of 0. Methods can differ by half an eV or more on such a carrier, even on one structure.", "The charge 0 is stable by only 0.04 eV, which is within this method's error, so it may not be stable at all. In such a compound of Ta, HSE06's gap may be too wide as well as too narrow, and the levels' depths err with it."], "on_the_method": {"known_error": "Twenty donors' levels were 0.13 eV from measured ones on average, but the eight deeper than 0.1 eV were 0.3 off and the worst 1.2."}}, "run_times": {"this_property": ["Our DFT code, r²SCAN single point (36 atoms, 24 k-points): 12 s on 4 vCPUs (Intel Xeon).", "Our DFT code, HSE06 single point with band energies (36 atoms, 18 k-points, bands at 2 k-points): 74 s on 16 vCPUs (AMD EPYC).", "Our DFT code, r²SCAN single point with band energies (36 atoms, 50 k-points, bands at 4 k-points): 5 s on 16 vCPUs (AMD EPYC).", "Our DFT code, r²SCAN DFPT Γ-point phonons, permittivity and Born charges with their ground state (36 atoms, 24 k-points, further k-points of its own for the field's response): 77 s on 16 vCPUs (AMD EPYC).", "pydefect, finite-size charge corrections, 29 runs: 1 to 3 s each on 4 vCPUs, summing to 54 s.", "Its runs, timed or not, include those on the perfect crystal, and the semilocal search for the defect's structures."]}}